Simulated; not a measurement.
{"formula": "LiCaNiF6", "space_group": "P-31c", "property": "magnetic ordering temperature, exchange couplings and magnons", "method": {"name": "r²SCAN+U (U = 2.4 eV on Ni) fit to collinear orders' energies, with a classical Monte Carlo", "program": "The DFT code and UppASD 6.0.2", "known_error": "On oxides and fluorides with a U it was mostly too low, and came within a quarter of the measured ordering temperature for 7 of 9 in our first test but only 1 of 11 in a second, where it gave 0.1 to 2 times the measured one, and it was far too high for a ferromagnetic iodide."}, "notes": ["These values belong to the calculated collinear order, which may well not be the real one, and another order would have others.", "The couplings are from the energies of collinear orders, with the relaxed crystal held. 10 runs were made, in cells of up to 36 atoms. The k-meshes have 24 to 48 points.", "The magnons are from linear spin-wave theory without anisotropy.", "The Curie–Weiss temperature is much rougher than an ordering temperature, and can have the wrong sign where couplings compete.", "A coupling's neighbours are the number of such pairs that an atom of its first site has, on average.", "With the same couplings, quantum spins S would have mean-field and Curie–Weiss temperatures (S + 1)/S times as large as these classical ones.", "With a U the couplings and magnons may still be too strong. Classical spins order too low, which can hide that in the temperature.", "The remaining notes are on the crystal's structure and ground state.", "In our tests on five chlorides and bromides, the gap in r²SCAN with a U was up to 1.5 eV too narrow. We have tested no fluoride, whose gap may be several eV too narrow.", "r²SCAN+U can choose the wrong magnetic order, or give one to a crystal that really has none."], "caution": "The crystal's structure or ground state is in some doubt; see the notes after the results.", "values": {"neel_temperature_K": 2.2, "mean_field_temperature_K": 2.7, "curie_weiss_temperature_K": 0.46, "model_keeps_the_order": true, "magnon_bandwidth_meV": 0.6, "fastest_magnon_speed_km_per_s": 0.16, "mean_spins_with_what_they_induce_μB": {"Ni": 3.0}, "chief_couplings": [{"pair": "Ni–Ni", "distance_Å": 5.08, "neighbours": 6, "spins": "parallel", "J_meV": 0.07}, {"pair": "Ni–Ni", "distance_Å": 5.68, "neighbours": 6, "spins": "opposed", "J_meV": -0.02}, {"pair": "Ni–Ni", "distance_Å": 7.62, "neighbours": 6, "spins": "opposed", "J_meV": -0.03}]}, "structure": {"cell": {"a": 5.077, "c": 9.73}, "sites": [["Li", "2c", "1/3", "2/3", 0.25], ["Ca", "2b", 0, 0, 0], ["Ni", "2d", "2/3", "1/3", 0.25], ["F", "12i", 0.0159, 0.3648, 0.6408]], "relaxed_in": "r²SCAN+U (U = 2.4 eV on Ni)", "starting_structure": "a calculated one from the Materials Project"}, "ground_state": {"method": "r²SCAN+U", "program": "dft", "energy_above_hull_meV_per_atom": 23, "magnetic_order": "antiferromagnetic", "kind_of_order_is_decided_in_this_method": false}, "notes_on_the_results": {"notes": ["They are fitted to E = −Σ J e·e over pairs of unit vectors, so a positive J favours parallel spins. There are 3 couplings, out to 7.6 Å, which take in those of longer bonds. The fit misses the energies by 0.00 meV per spin, where those energies span 0.49 meV per spin.", "All of one atom's couplings add up to: Ni +0.70 meV. In such a sum each counts as positive where it favours this order. In the model, parallel spins lie 0.29 meV per spin above this order, with the structure held.", "In the model this order is stable against every small turn, so no spiral, canting or other order lies lower.", "The remaining notes are on the crystal's structure and ground state.", "Another structure of this formula, one from the Materials Project in space group Cc, which starts out like the crystal and relaxes to a lower minimum that is 2% smaller in volume, lies 10 meV per atom below the crystal.", "The magnetic order is undecided, since the lowest states are too close to rank with confidence.", "The gap depends on the order: in r²SCAN+U and on the same k-points, another state, with a net moment of 3.0 μB per formula unit, has a gap that is 0.05 eV narrower."]}, "run_times": {"this_property": ["r²SCAN+U single point, 2 runs (18 atoms, 48 k-points, spin-polarised): 12 to 21 s each on 4 vCPUs (AMD EPYC).", "r²SCAN+U single point, 8 runs (36 atoms, spin-polarised): from 12 s to 18 s (both of those: 24 k-points) on 16 vCPUs (AMD EPYC), summing to 1.9 min.", "UppASD, classical Heisenberg Monte Carlo temperature scan with the model's ground state and spin waves (2 spins and 18 couplings per cell, supercells of some thousands of spins): 18 s on 16 vCPUs (AMD EPYC).", "Together these used 37 vCPU-minutes."]}}